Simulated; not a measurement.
{"material": "amorphous SiO₂/largely crystalline HfO₂ with an oxide layer of 75% Ca and 25% La", "family": "dipole layers between amorphous silica and largely crystalline hafnia", "design": {"dopant": "La", "codopant": "Ca", "share": 75}, "added_cations_1e14_per_cm2": {"Ca": 5.44, "La": 1.81}, "method": "Learned potentials made this structure. NEP89 quenched the two films, and PET-MAD relaxed them, and then, with every mass set to 25 u, melted the middle of the stack at 5000 K, held it at 3200 K for 4.5 ps, cooled it to 1400 K in 9 ps and then to 100 K, and relaxed it. r²SCAN at 500 eV (PAW, Γ point, dipole correction) then relaxed it for up to 12 steps, towards 0.12 eV/Å. Atoms tagged 0 stayed where the potentials put them, and those tagged 2 moved as one body. The undoped stacks' and crystalline oxides' values were calculated beforehand in the DFT code, with the same PAW files. A threshold shift is the vacuum step of a blank, which is the same stack with a layer of HfO₂, less this stack's.", "check_against_measurements": "This method missed its check: for six elements, differences between mean shifts were 0.32 V off, where 0.25 was allowed and predicting no change gives 0.44. That supports a large change's direction, and not its size. The other quantities are unchecked. No measured shift was compared for Ca.", "limits": "There is no silicon channel, gate metal or fixed charge, and the layer was put at the interface by hand. The potentials have no explicit long-range electrostatics. PET-MAD's energies favour large dipoles more than r²SCAN's do, so it probably exaggerates differences between layers. The slab's free faces can set its gap. The melt's height is fixed by an assumed volume for each oxide, which the added thickness mostly repeats.", "note": "This is one small glass. Its step scatters from glass to glass by 0.6 to 1.2 V, depending on the layer, so only the mean of many is a prediction. A state's shares are as the DFT code divides it among the atoms, and another division would give other shares.", "zero_of_the_shifts": "The blank only adds HfO₂ to HfO₂, which should shift nothing, yet its vacuum step lies 0.26 ± 0.05 V from that of the stack with no layer, for an unknown cause. So the zero of these shifts is unsure by about that much, and those from the blank were mostly more negative than the measured ones.", "threshold_shift_of_all_cells_V": {"mean": -0.811, "standard_error": 0.077, "cells": 128, "mean_from_the_stack_with_no_layer": -0.547}, "r2SCAN": {"vacuum_step_hafnia_less_silica_eV": 0.038, "slab_gap_eV": 3.509, "highest_filled_state_shares": {"O": 0.95, "Si": 0.0, "Hf": 0.05, "La": 0.0, "Ca": 0.0}, "lowest_empty_state_shares": {"O": 0.54, "Si": 0.05, "Hf": 0.03, "La": 0.09, "Ca": 0.29}, "threshold_shift_V": -0.772, "largest_force_left_eV_per_angstrom": 0.067, "dopants": {"Ca": {"effective_coordination_number": 4.78, "oxygen_bond_angstrom": 2.358, "share_of_its_oxygens_on_Si": 0.59, "share_of_its_oxygens_on_Hf": 0.45}, "La": {"effective_coordination_number": 4.59, "oxygen_bond_angstrom": 2.41, "share_of_its_oxygens_on_Si": 0.8, "share_of_its_oxygens_on_Hf": 0.2}}, "Si_O_Si_bridges": 42, "oxygens_on_one_Si": 12, "O_O_bonds": 0}, "structure_from_the_learned_potentials": {"cell_angstrom": [10.5, 10.5, 29.0], "elements": "O O Si O O O O O O O Si O O O Si Si O O Si Si O O Si Si O O Si O Si Si O Si Si Si Si Si O Si Si O Si O Si O O O O O Si O O O O O O Si O O O O O O O Si O O Si O O O O O O Hf Hf Hf O O O Hf O O O O O Hf O O O Hf Hf Hf O O O Hf O O O O O Hf O O O O O O O Hf O O O O Hf O Hf O O Hf Hf O O O Hf O O O O O Hf O Hf Hf Hf Hf O Hf O O O Hf O Hf O La O O La Ca O O O O O Ca Ca Ca Ca O Ca", "tags": "10100010110100101111011010000011100011111111101011110000100000100001011122112221211122111112122221211212212122121111121221112222222111121112222111111111111111111", "positions_angstrom": [[8.54, 8.505, 10.215], [10.096, 2.97, 6.175], [0.744, 9.848, 11.442], [10.276, 7.886, 8.298], [8.275, 9.634, 7.655], [0.673, 5.413, 7.416], [10.187, 4.101, 11.221], [6.567, 9.819, 5.51], [1.077, 6.352, 9.858], [9.824, 9.922, 12.244], [7.968, 6.648, 6.524], [6.244, 5.659, 13.354], [10.433, 0.871, 7.719], [6.603, 4.826, 8.516], [6.036, 7.271, 13.07], [10.237, 1.318, 6.165], [3.916, 4.676, 12.939], [0.673, 2.114, 15.073], [3.344, 0.499, 12.318], [0.91, 6.804, 11.374], [8.426, 7.992, 5.668], [3.813, 1.584, 11.182], [5.482, 4.391, 12.608], [3.906, 7.888, 8.074], [5.284, 7.457, 11.651], [9.047, 0.356, 5.54], [1.273, 0.52, 8.55], [5.052, 3.951, 6.694], [8.095, 9.594, 6.042], [8.754, 8.41, 8.606], [3.776, 9.524, 11.858], [4.881, 8.868, 10.882], [3.243, 2.447, 9.937], [2.573, 0.771, 6.01], [4.541, 2.48, 7.145], [5.128, 10.182, 6.175], [1.671, 0.46, 12.207], [9.834, 2.167, 15.948], [8.365, 7.244, 11.289], [9.828, 6.849, 11.868], [6.888, 4.682, 10.076], [7.665, 6.01, 10.608], [2.541, 4.362, 12.08], [2.851, 3.91, 10.552], [1.841, 5.828, 12.239], [2.347, 10.496, 7.446], [6.109, 9.819, 10.633], [4.578, 6.407, 7.925], [9.412, 3.228, 10.129], [9.613, 1.692, 10.596], [5.584, 4.492, 11.001], [7.774, 3.375, 10.347], [7.896, 7.128, 8.093], [5.435, 1.147, 6.857], [3.135, 2.264, 6.349], [9.962, 4.317, 7.137], [7.62, 7.778, 12.666], [4.354, 2.448, 8.751], [2.32, 7.533, 7.835], [6.473, 6.124, 6.167], [8.878, 5.3, 6.414], [1.109, 0.936, 5.33], [4.058, 8.425, 9.56], [0.96, 6.769, 8.31], [9.624, 3.639, 8.584], [4.681, 8.892, 7.06], [5.628, 5.337, 7.317], [1.895, 1.836, 9.271], [3.78, 10.468, 5.251], [1.322, 8.332, 11.723], [1.844, 3.265, 12.992], [0.859, 10.029, 9.8], [5.816, 5.784, 21.739], [7.071, 2.282, 23.32], [8.751, 4.094, 18.586], [6.165, 2.302, 19.651], [8.539, 5.786, 21.925], [5.817, 2.283, 21.738], [5.779, 0.533, 23.695], [3.458, 0.964, 18.341], [5.777, 7.539, 23.694], [2.886, 8.011, 16.452], [1.969, 10.167, 18.688], [9.678, 3.629, 16.734], [0.524, 4.035, 23.686], [9.655, 7.535, 22.213], [2.312, 5.535, 18.412], [9.85, 7.454, 20.019], [4.677, 4.089, 19.975], [3.47, 7.495, 18.308], [8.65, 0.341, 18.446], [7.073, 9.281, 23.32], [7.894, 2.276, 18.23], [3.291, 2.285, 21.934], [5.82, 9.28, 21.736], [9.654, 4.035, 22.212], [0.525, 0.534, 23.687], [4.675, 7.536, 20.095], [8.541, 9.284, 21.926], [5.075, 2.378, 17.947], [5.307, 7.901, 14.319], [4.403, 7.537, 22.224], [7.447, 9.294, 17.909], [8.221, 7.533, 23.743], [2.966, 4.035, 23.746], [4.65, 9.263, 18.059], [5.778, 4.037, 23.695], [3.133, 0.611, 16.419], [8.218, 4.035, 23.738], [1.816, 9.283, 23.32], [10.075, 4.223, 20.024], [0.524, 7.534, 23.687], [1.926, 7.647, 19.657], [4.613, 0.617, 20.055], [6.057, 5.783, 19.609], [10.025, 9.038, 17.983], [10.027, 5.691, 15.833], [0.567, 5.779, 21.73], [7.17, 7.516, 19.636], [1.817, 5.782, 23.319], [7.073, 5.785, 23.32], [4.837, 5.998, 17.994], [7.104, 0.472, 19.822], [7.545, 5.589, 17.931], [9.654, 0.535, 22.214], [3.289, 9.287, 21.934], [2.965, 0.535, 23.749], [3.29, 5.786, 21.933], [0.564, 2.282, 21.732], [8.22, 0.533, 23.741], [4.405, 0.535, 22.225], [9.828, 0.313, 20.033], [8.579, 7.524, 18.108], [0.608, 9.213, 19.697], [5.984, 9.254, 19.564], [4.406, 4.037, 22.223], [10.087, 5.908, 17.951], [3.692, 4.107, 17.976], [8.949, 4.814, 14.434], [0.566, 9.28, 21.732], [8.537, 2.284, 21.926], [1.818, 2.284, 23.318], [2.963, 7.535, 23.747], [0.768, 5.896, 19.629], [8.857, 7.288, 16.008], [7.134, 3.857, 15.23], [0.818, 6.678, 14.804], [2.438, 2.627, 18.343], [10.212, 2.508, 12.891], [2.906, 2.425, 14.97], [3.651, 4.329, 15.998], [7.226, 4.062, 19.952], [8.563, 2.073, 14.922], [6.112, 3.141, 13.362], [9.908, 0.903, 16.938], [3.109, 6.313, 14.882], [1.256, 9.906, 16.589], [7.982, 0.24, 10.997], [4.49, 9.572, 15.587], [3.837, 0.742, 13.799], [9.662, 8.079, 13.89]]}, "structure_after_r2SCAN": {"cell_angstrom": [10.5, 10.5, 29.0], "elements": "O O Si O O O O O O O Si O O O Si Si O O Si Si O O Si Si O O Si O Si Si O Si Si Si Si Si O Si Si O Si O Si O O O O O Si O O O O O O Si O O O O O O O Si O O Si O O O O O O Hf Hf Hf O O O Hf O O O O O Hf O O O Hf Hf Hf O O O Hf O O O O O Hf O O O O O O O Hf O O O O Hf O Hf O O Hf Hf O O O Hf O O O O O Hf O Hf Hf Hf Hf O Hf O O O Hf O Hf O La O O La Ca O O O O O Ca Ca Ca Ca O Ca", "tags": "10100010110100101111011010000011100011111111101011110000100000100001011122112221211122111112122221211212212122121111121221112222222111121112222111111111111111111", "positions_angstrom": [[8.565, 8.536, 10.202], [10.096, 2.97, 6.175], [0.781, 9.846, 11.412], [10.276, 7.886, 8.298], [8.275, 9.634, 7.655], [0.673, 5.413, 7.416], [10.218, 4.02, 11.263], [6.567, 9.819, 5.51], [1.053, 6.346, 9.852], [9.872, 9.991, 12.216], [7.968, 6.648, 6.524], [6.294, 5.872, 13.35], [10.433, 0.871, 7.719], [6.603, 4.826, 8.516], [6.099, 7.473, 13.037], [10.237, 1.318, 6.165], [3.946, 4.859, 12.912], [1.198, 2.657, 15.094], [3.37, 0.585, 12.303], [0.903, 6.81, 11.368], [8.426, 7.992, 5.668], [3.827, 1.639, 11.146], [5.529, 4.556, 12.717], [3.906, 7.888, 8.074], [5.304, 7.555, 11.632], [9.047, 0.356, 5.54], [1.273, 0.52, 8.55], [5.052, 3.951, 6.694], [8.095, 9.594, 6.042], [8.754, 8.41, 8.606], [3.822, 9.615, 11.84], [4.886, 8.939, 10.838], [3.238, 2.498, 9.914], [2.573, 0.771, 6.01], [4.541, 2.48, 7.145], [5.128, 10.182, 6.175], [1.703, 0.463, 12.18], [10.342, 2.955, 15.914], [8.389, 7.286, 11.284], [9.835, 6.87, 11.867], [6.917, 4.703, 10.091], [7.686, 6.052, 10.597], [2.644, 4.442, 11.985], [2.954, 4.022, 10.438], [1.792, 5.796, 12.204], [2.347, 10.496, 7.446], [6.112, 9.868, 10.517], [4.578, 6.407, 7.925], [9.429, 3.202, 10.136], [9.634, 1.657, 10.529], [5.684, 4.497, 11.107], [7.803, 3.393, 10.336], [7.896, 7.128, 8.093], [5.435, 1.147, 6.857], [3.135, 2.264, 6.349], [9.962, 4.317, 7.137], [7.656, 7.95, 12.596], [4.354, 2.448, 8.751], [2.32, 7.533, 7.835], [6.473, 6.124, 6.167], [8.878, 5.3, 6.414], [1.109, 0.936, 5.33], [4.033, 8.448, 9.553], [0.96, 6.769, 8.31], [9.624, 3.639, 8.584], [4.681, 8.892, 7.06], [5.628, 5.337, 7.317], [1.888, 1.853, 9.272], [3.78, 10.468, 5.251], [1.346, 8.336, 11.686], [2.112, 3.174, 12.762], [0.891, 10.015, 9.78], [6.509, 6.616, 21.788], [7.764, 3.114, 23.369], [9.405, 4.895, 18.686], [6.836, 3.123, 19.712], [9.232, 6.618, 21.974], [6.51, 3.114, 21.787], [6.472, 1.365, 23.744], [4.175, 1.704, 18.297], [6.47, 8.371, 23.744], [3.396, 8.688, 16.512], [2.603, 11.038, 18.658], [10.295, 4.391, 16.738], [1.217, 4.866, 23.736], [10.348, 8.366, 22.262], [2.981, 6.289, 18.47], [10.542, 8.3, 20.074], [5.35, 4.886, 19.994], [4.117, 8.255, 18.351], [9.286, 1.161, 18.568], [7.766, 10.113, 23.369], [8.53, 3.099, 18.342], [3.984, 3.117, 21.984], [6.512, 10.111, 21.786], [10.347, 4.866, 22.261], [1.218, 1.366, 23.736], [5.331, 8.341, 20.126], [9.234, 10.115, 21.976], [5.802, 3.203, 17.945], [5.452, 8.201, 14.275], [5.096, 8.369, 22.274], [8.072, 10.123, 18.032], [8.914, 8.364, 23.792], [3.659, 4.866, 23.796], [5.269, 10.029, 18.071], [6.471, 4.868, 23.744], [3.859, 1.372, 16.372], [8.911, 4.866, 23.788], [2.509, 10.115, 23.369], [10.752, 5.045, 20.09], [1.217, 8.366, 23.736], [2.588, 8.469, 19.667], [5.279, 1.424, 20.06], [6.725, 6.601, 19.65], [10.665, 9.928, 18.084], [10.317, 6.412, 16.01], [1.26, 6.61, 21.78], [7.821, 8.332, 19.725], [2.51, 6.614, 23.368], [7.766, 6.616, 23.369], [5.502, 6.77, 18.014], [7.757, 1.292, 19.932], [8.226, 6.404, 18.005], [10.347, 1.367, 22.263], [3.982, 10.119, 21.983], [3.658, 1.367, 23.798], [3.982, 6.618, 21.982], [1.257, 3.114, 21.782], [8.913, 1.365, 23.791], [5.098, 1.367, 22.275], [10.534, 1.173, 20.099], [9.251, 8.393, 18.232], [1.307, 10.073, 19.742], [6.617, 10.074, 19.609], [5.098, 4.868, 22.272], [10.728, 6.701, 18.038], [4.366, 4.848, 18.022], [8.781, 5.978, 14.838], [1.259, 10.111, 21.781], [9.23, 3.115, 21.975], [2.511, 3.116, 23.368], [3.656, 8.366, 23.797], [1.434, 6.719, 19.685], [9.493, 8.255, 16.18], [7.22, 4.51, 15.433], [1.144, 7.005, 14.776], [3.138, 3.365, 18.349], [10.525, 2.389, 12.855], [3.515, 2.965, 14.798], [4.456, 4.948, 15.998], [7.902, 4.895, 20.04], [9.089, 2.961, 14.859], [6.021, 3.395, 13.689], [10.304, 1.695, 16.91], [3.444, 6.896, 15.093], [1.745, 10.889, 16.561], [7.997, 0.251, 10.934], [4.893, 10.092, 15.537], [3.842, 0.877, 13.778], [9.698, 8.253, 13.89]]}, "run_times": ["melt and quench of 2 cells with the learned potential PET-MAD, 64 runs (161 atoms): 1,942 to 5,912 s each on 4 vCPUs (AMD EPYC, Intel Xeon).", "r²SCAN relaxation, 128 runs (161 atoms): 113 to 760 s each on 16 vCPUs (AMD EPYC, Intel Xeon).", "HSE06 single point, 4 runs (161 atoms): 579 to 783 s each on 16 vCPUs (AMD EPYC, Intel Xeon)."]}